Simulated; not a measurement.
{"fragment": "Cl2", "formula": "Cl2", "face": "TiSi(210)", "about": "Part of a network of reactions for the thermal atomic layer deposition of TiSi on itself. The slab was cut from the crystal at rev-vdW-DF2's lattice (a = 6.520, b = 3.632, c = 4.994 Å), and is 8.2 Å thick, with its lowest 56% of atoms held and Si outermost. In rev-vdW-DF2 it had the lowest surface energy of 38 endings of 9 low-index faces that aren't polar, each in its smallest cell, at chemical potentials midway between those of the film's equilibria with its two neighbouring solids. In rev-vdW-DF2's tests of this slab with Cl, CO and an adatom, a finer k-mesh than the energies' moved an energy of adsorption by up to 0.005 eV (0.3%), a wider cell (where the site was the same) by 0.006 eV (0.4%), and more held layers by 0.03 eV (1.6%), where the percentages are of those energies' mean size.", "method": "Plane-wave PAW DFT. rev-vdW-DF2 made the structures and vibrations, from starts that learned potentials proposed, and r²SCAN+rVV10, optB88-vdW and RPBE are single points on those structures. optB88-vdW is close kin to rev-vdW-DF2, so their agreement shows little, and RPBE has no dispersion, so it binds large fragments too weakly. A star marks what is adsorbed. Each fragment is alone in its cell on a clean face, where a film that grows is crowded and rough. Energies are electronic, with no zero-point energy unless they say so. The slab is Ti32Si32, with its lowest 36 atoms held, in a cell of 0.97 nm² by 22.5 Å, with a dipole correction. Its k-mesh is 2×2 shifted for structures and 3×3 shifted for energies, which are extrapolated from a Gaussian smearing of 0.2 eV. Each energy had a search for lower electronic states. rev-vdW-DF2's also tested for a magnet, and the other methods have spin only where it found one. Free molecules and solids were relaxed in rev-vdW-DF2 too, in cells and meshes of their own, and each method has one cutoff for them and the slab. Atoms count as bonded within 1.22 times the sum of their covalent radii plus 0.1 Å, and hollows of different stacking aren't told apart. Wavenumbers are with the slab held still, so by the reduced mass the stretch of a bond to one of its atoms is too low, by up to about half where that atom is much the lighter.", "search": "The learned potential PET-MAD relaxed 40 starts, which were made by docking it at random sites. Another learned potential relaxed 48 more starts. DFT relaxed 2 of the proposed structures.", "known_errors": ["Against 9 binding energies of H, O and small molecules on Ru, Rh and Ir, derived from measurements, the mean absolute error was 0.33 eV (29% of the mean size) in rev-vdW-DF2, 0.49 (43%) in r²SCAN+rVV10, 0.33 (29%) in optB88-vdW and 0.29 (25%) in RPBE. In rev-vdW-DF2, all of them were too strong. RPBE's error is mostly that of NH₃ and two alkanes, which it binds too weakly or not at all. In rev-vdW-DF2, 7 differences between them of over 0.2 eV (0.61 on average) were 25% off, and 100% had the right sign. So rev-vdW-DF2 missed our pass mark (0.2 eV and 25%, with differences under 50% off and 85% right in sign). Trends between faces are barely tested. No measured case had a halogen, a precursor or a large ligand, or was on Mo or a compound.", "A random 75 early fragments were searched again, about three times as hard and from another seed. In rev-vdW-DF2 that found a state over 0.1 eV lower (3% of a mean formation energy) in 6 of them, by at most 0.8 eV. The larger ones among them had had about 50 to 65 starts on PET-MAD, where later ones have 112."], "first_starts_that_became_something_else_on_PET-MAD": {"2 Cl*": 40}, "outcome": "No minimum was found in which it stays whole. In rev-vdW-DF2 the lowest of its starts relaxed to 2 Cl*.", "run_times": ["a search for a fragment's poses with the learned potential PET-MAD (66 atoms): 130 s on 16 vCPUs (Intel Xeon).", "relaxations with a learned potential, and not DFT (66 atoms): 6 s on one shared H100.", "rev-vdW-DF2 relaxation of a slab, 3 runs (64 to 66 atoms): 52 to 377 s each on 16 vCPUs (Intel Xeon).", "rev-vdW-DF2 single point on a slab, with a search for lower electronic states, 2 runs (64 atoms): 15 to 281 s each on 16 vCPUs (AMD EPYC, Intel Xeon).", "r²SCAN+rVV10 single point on a slab, with a search for lower electronic states (64 atoms): 273 s on 16 vCPUs (Intel Xeon).", "optB88-vdW single point on a slab, with a search for lower electronic states (64 atoms): 37 s on 16 vCPUs (Intel Xeon).", "RPBE single point on a slab, with a search for lower electronic states (64 atoms): 58 s on 16 vCPUs (Intel Xeon)."]}